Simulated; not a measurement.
{"formula": "SeO2", "space_group": "P4_2/mbc", "property": "dielectric response", "method": {"name": "r²SCAN perturbation theory for the field, and r²SCAN+rVV10 finite displacements for the vibrations, at 0 K", "program": "dft", "known_error": "In our tests against measurements, in r²SCAN, electronic permittivities of main-group and closed-shell compounds were typically 4% too high (65 crystals), and static ones under 20 were 4% off (85, mostly measured at room temperature)."}, "notes": ["The indices and the reflectance, at normal incidence, hold well below the gap and above the vibrations, and the polarisability is by Clausius and Mossotti's relation. A single permittivity is a mean over directions, and the single index and the reflectance follow from the mean electronic permittivity. The principal indices are listed lowest first, and the birefringence is their spread.", "Tensors have x along a and y in the plane of a and b, and a Born tensor is that of the atom at its site's listed position, with a row for each direction of the field. An element's sites are numbered in the structure's order.", "The listed frequencies are harmonic, at Γ and transverse, with each degenerate set given once. Stability away from Γ wasn't calculated.", "The remaining notes are on the crystal's structure and ground state.", "The gap in r²SCAN+rVV10 is typically 20 to 30% too narrow, by our tests."], "structure": {"cell": {"a": 8.283, "c": 5.065}, "sites": [["Se", "8h", 0.1352, 0.207, 0], ["O", "8g", 0.3622, 0.8622, 0.25], ["O", "8h", 0.0586, 0.8278, 0]], "relaxed_in": "r²SCAN+rVV10", "starting_structure": "a calculated one from the Materials Project"}, "values": {"static_permittivity": 9.9, "electronic_permittivity": 3.92, "ionic_permittivity": 5.98, "refractive_index": 1.98, "principal_refractive_indices": [1.902, 1.902, 2.128], "birefringence": 0.226, "reflectance_below_the_gap": 0.108, "electronic_polarisability_Å3_per_formula_unit": 5.12, "static_permittivity_tensor": [[6.22, 0, 0], [0, 6.22, 0], [0, 0, 17.3]], "electronic_permittivity_tensor": [[3.62, 0, 0], [0, 3.62, 0], [0, 0, 4.53]], "born_charges_e": [{"site": "Se", "mean": 3.62, "tensor": [[3.31, 1.62, 0], [0.45, 3.15, 0], [0, 0, 4.4]]}, {"site": "O1", "mean": -1.84, "tensor": [[-1.27, 0.52, 0.95], [0.52, -1.27, -0.95], [1.18, -1.18, -2.97]]}, {"site": "O2", "mean": -1.78, "tensor": [[-2.95, -0.17, 0], [-0.63, -0.97, 0], [0, 0, -1.43]]}], "infrared_active_frequencies_cm-1": [95, 136, 139, 177, 268, 270, 287, 342, 504, 599, 704, 892, 937], "permittivity_that_each_adds": [0.01, 0.05, 1.01, 0.05, 0.05, 2.35, 0.76, 0.04, 0.88, 0.18, 0.45, 0.15, 0.01], "other_optical_frequencies_cm-1": [49, 52, 58, 62, 101, 109, 118, 120, 135, 168, 193, 194, 197, 209, 212, 248, 257, 262, 280, 291, 291, 294, 312, 337, 357, 357, 495, 500, 521, 526, 532, 603, 621, 690, 752, 874, 901, 903, 937], "highest_polar_longitudinal_frequency_cm-1": 945}, "measured": ["Measured: refractive index 1.76 (at 589 nm).", "Measured: size of the birefringence 0.03 (at 589 nm)."], "ground_state": {"method": "r²SCAN+rVV10", "program": "dft", "energy_above_hull_meV_per_atom": 0, "magnetic_order": "none"}, "notes_on_the_results": {"notes": ["Of the 5.98 that the ions add to the mean permittivity, 2.35 comes from the vibration at 270 cm⁻¹ (kinetic energy 75% O and 25% Se), 1.01 from that at 139 cm⁻¹ (100% O) and 0.88 from that at 504 cm⁻¹ (97% O). The polar vibrations' mean frequency, weighted by what each adds and taken over inverse squares, is 242 cm⁻¹.", "The lowest optical vibration's kinetic energy is 75% Se and 25% O, and the highest one's 85% O and 15% Se.", "The structure's symmetry forbids piezoelectricity.", "The remaining notes are on the crystal's structure and ground state.", "The crystal's relaxation began in space group Pbam with 24 atoms in the primitive cell, and ended within 0.03 Å of the higher symmetry of space group P4_2/mbc."]}, "run_times": {"this_property": ["r²SCAN+rVV10 finite-difference Γ-point phonons with their ground state (24 atoms, 24 k-points): 5.6 min on 16 vCPUs (AMD EPYC).", "r²SCAN DFPT permittivity and Born charges with their ground state (24 atoms, 24 k-points, 96-point k-mesh for the field's response in a reduced basis): 4.7 min on 16 vCPUs (AMD EPYC).", "Together these used 2.8 vCPU-hours."]}}